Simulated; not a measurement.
{"step": "cyclo[CH2CH2CH2CH2CH2]* → cyclo[CH2CH2CH2CH2CH]* + H*", "face": "θ-CuAl₂(101)", "about": "Part of a network of reactions for the thermal atomic layer deposition of CuAl2 on itself. The slab was cut from the crystal at rev-vdW-DF2's lattice (a = 6.044, c = 4.870 Å), and is 6.3 Å thick, with its lowest 42% of atoms held and Al and Cu outermost. In rev-vdW-DF2 its surface energy is 20% above that of the lowest face that was tried, (001), at chemical potentials midway between those of the film's equilibria with its two neighbouring solids. In rev-vdW-DF2's tests of this slab with Cl, CO and an adatom, a finer k-mesh than the energies' moved an energy of adsorption by up to 0.03 eV (2.5%), a wider cell (where the site was the same) by 0.01 eV (1.1%), and more held layers by 0.11 eV (10.4%), where the percentages are of those energies' mean size. By rev-vdW-DF2's static energies this ending would take up more Al even at the film's Al-poor limit, so a lone fragment here binds to a face that would probably be partly covered. The film is taken to be this form of the crystal, though it may grow in another, or be amorphous.", "method": "Plane-wave PAW DFT in our DFT code. rev-vdW-DF2 made the structures and vibrations, from starts that learned potentials proposed, and r²SCAN+rVV10, optB88-vdW and RPBE are single points on those structures. optB88-vdW is close kin to rev-vdW-DF2, so their agreement shows little, and RPBE has no dispersion, so it binds large fragments too weakly. A star marks what is adsorbed. Each fragment is alone in its cell on a clean face, where a film that grows is crowded and rough. Energies are electronic, with no zero-point energy unless they say so. The slab is Al48Cu24, with its lowest 30 atoms held, in a cell of 1.41 nm² by 25 Å, with a dipole correction. Its k-mesh is 2×2 shifted for structures and 3×3 shifted for energies, which are extrapolated from a Gaussian smearing of 0.2 eV. Each energy had a search for lower electronic states. rev-vdW-DF2's also tested for a magnet, and the other methods have spin only where it found one. Wavenumbers are with the slab held still, so by the reduced mass the stretch of a bond to one of its atoms is too low, by up to about half where that atom is much the lighter. Reactants and products are each at their lowest found, and apart, from runs that aren't among those timed here. Free molecules and solids were relaxed in rev-vdW-DF2 too, in cells and meshes of their own, and each method has one cutoff for them and the slab. Atoms count as bonded within 1.22 times the sum of their covalent radii plus 0.1 Å, and hollows of different stacking aren't told apart.", "search": "The learned potential PET-MAD began 18 scans and 40 guesses with the bonds half made, and refined the lowest, which it also tried at 24 other places. Another learned potential climbed from 32 copies of the lowest tops. DFT tried 4 of the lowest paths, and a lower one may exist. Moves between sites and conformers are taken to be faster than the step. One calculator jumped between all these structures, which is the likely cause of any warning on its trajectory's energy.", "known_errors": ["Against 15 barriers of small molecules on Ru, Rh, Ir and NiAl, derived from measurements (three are those of functionals that match molecular beams, one of them RPBE), the mean absolute error was 0.41 eV (46% of the mean size) in rev-vdW-DF2, 0.50 (55%) in r²SCAN+rVV10, 0.35 (39%) in optB88-vdW and 0.16 (18%) in RPBE. On average rev-vdW-DF2 put the 7 from the gas 0.56 eV (77%) too low, the 5 splittings on the surface 0.29 eV (31%) too low and the 3 recombinations 0.28 eV (22%) too high. In rev-vdW-DF2, 29 differences between them of over 0.2 eV (0.87 on average) were 58% off, and 86% had the right sign. So rev-vdW-DF2 missed our pass mark (0.2 eV and 25%, with differences under 50% off and 85% right in sign). RPBE met it. Trends between faces are barely tested. No measured case had a halogen, a precursor or a large ligand, or was on Mo or a silicide.", "A random 162 steps were searched again on PET-MAD alone, about three times as hard and from another seed. In rev-vdW-DF2 its top was over 0.1 eV lower (about 14% of a typical barrier) in 24, and that much higher in 11. Only 10 of the lower ones were converged saddles that lead to the products, and those were at most 0.5 eV lower.", "As a test of the program alone, VASP made r²SCAN+rVV10 single points on the same structures for 1099 steps of smaller fragments without spin. Its barriers differed from our DFT code's by a mean 0.004 eV (0.6% of their mean size), and by at most 0.03."], "outcome": "The top is a saddle that was converged on DFT's forces, with a negative curvature along its mode. DFT relaxations from its two sides gave the structures before and after it. Those could stop at 0.05 eV/Å, so either may be a shelf and no true minimum.", "top_above_the_reactants_eV": {"rev-vdW-DF2": 1.49, "r²SCAN+rVV10": 1.39, "optB88-vdW": 1.56, "RPBE": 1.69, "range": "0.30 eV, 20% of their mean size (0.17 eV without RPBE)"}, "top_above_the_free_molecule_eV": {"rev-vdW-DF2": 1.11, "r²SCAN+rVV10": 1.01, "optB88-vdW": 1.09, "RPBE": 1.88, "range": "0.87 eV, 68% of their mean size (0.10 eV without RPBE)", "signs": "agree"}, "reaction_energy_eV": {"rev-vdW-DF2": 0.21, "r²SCAN+rVV10": -0.04, "optB88-vdW": 0.23, "RPBE": 0.5, "range": "0.54 eV, 220% of their mean size (0.27 eV without RPBE)", "signs": "differ"}, "rates": {"about": "By transition-state theory, at kT/h over the highest in free energy of the top and the two sides, with no tunnelling, diffusion or count of equivalent paths. Where two fragments meet, a constant is per site, and is to be multiplied by both coverages. The adsorbate's atoms vibrate harmonically on a rigid slab, with imaginary modes and those under 50 cm⁻¹ raised to that, which understates the entropy of what is loosely bound.", "°C": [200, 300, 400], "forward": {"rev-vdW-DF2_zero_point_change_to_the_top_eV": -0.18, "rev-vdW-DF2_prefactor_over_the_top_at_300_°C_per_s": "3.5e+11", "log10_rate_constant_per_s": {"rev-vdW-DF2": [-2.5, 0.0, 1.8], "r²SCAN+rVV10": [-1.4, 0.9, 2.5], "optB88-vdW": [-3.3, -0.6, 1.2], "RPBE": [-4.6, -1.7, 0.3], "range": [3.2, 2.6, 2.2], "range_without_RPBE": [1.9, 1.5, 1.3]}}, "backward": {"rev-vdW-DF2_zero_point_change_to_the_top_eV": -0.03, "rev-vdW-DF2_prefactor_over_the_top_at_300_°C_per_s": "5.5e+12", "log10_rate_constant_per_s": {"rev-vdW-DF2": [-0.6, 1.7, 3.4], "r²SCAN+rVV10": [-2.2, 0.4, 2.3], "optB88-vdW": [-1.2, 1.3, 3.0], "RPBE": [0.3, 2.5, 4.1], "range": [2.5, 2.1, 1.8], "range_without_RPBE": [1.6, 1.3, 1.1]}}, "from_the_gas": {"about": "Of an ideal gas that is trapped at every collision, and then either leaves or takes this step, on 15 sites a nm².", "collisions_per_site_and_s_at_10_Pa": [9600.0, 8800.0, 8100.0], "log10_chance_per_collision": {"rev-vdW-DF2": [-14.4, -12.5, -11.1], "r²SCAN+rVV10": [-13.4, -11.6, -10.3], "optB88-vdW": [-14.3, -12.4, -11.0], "RPBE": [-22.6, -19.3, -16.9], "range": [9.2, 7.7, 6.6], "range_without_RPBE": [1.0, 0.9, 0.8]}}}, "in_rev-vdW-DF2": {"apart": {"cyclo[CH2CH2CH2CH2CH2]*": "no bond to the slab", "cyclo[CH2CH2CH2CH2CH]*": "C to 1 Al", "H*": "H to 1 Al and 1 Cu"}, "along_the_path": {"before": {"eV_against_the_top_on_the_structures_mesh": -1.48, "parting_C13–H14_Å": 1.11, "bonded": "no bond to the slab"}, "top": {"eV_against_the_top_on_the_structures_mesh": 0.0, "parting_C13–H14_Å": 1.68, "bonded": "C to 1 Al; H to 1 Al and 1 Cu"}, "after": {"eV_against_the_top_on_the_structures_mesh": -1.0, "parting_C13–H14_Å": 2.8, "bonded": "C to 1 Al; H to 1 Al and 1 Cu"}}, "at_the_top": {"bonds_to_the_slab_Å": {"C13–Al(s)": [2.26], "H14–Cu(s)": [1.7], "H14–Al(s)": [1.75]}, "own_bonds_Å": {"C1–C4": 1.54, "C4–C7": 1.53, "C7–C10": 1.53, "C1–C13": 1.54, "C10–C13": 1.54}, "bader_charge_e": -0.58, "bader_charges_e": {"C1": 0.03, "C4": 0.04, "C7": 0.04, "C10": 0.04, "C13": -0.37}, "work_function_eV": {"clean": 4.6, "with_it": 4.21}, "d_band_centre_of_the_bonded_atoms_when_clean_eV": -3.3, "largest_move_of_a_slab_atom_Å": 0.08, "wavenumbers_cm-1": "809i 43 51 73 108 124 168 267 446 550 613 647 804 842 852 871 892 898 951 992 1014 1052 1118 1142 1166 1207 1235 1265 1282 1293 1299 1353 1421 1422 1437 1450 2868 2911 2923 2928 2941 2948 2982 2995 3001", "structure_Å": "C1 0.00 0.00 2.73; H2 -0.94 0.54 2.92; H3 -0.24 -0.80 1.99; C4 0.61 -0.65 3.99; H5 0.45 0.00 4.86; H6 0.17 -1.63 4.21; C7 2.11 -0.71 3.66; H8 2.30 -1.53 2.94; H9 2.75 -0.89 4.54; C10 2.39 0.64 2.98; H11 3.30 0.62 2.35; H12 2.54 1.43 3.74; C13 1.10 0.93 2.20; H14 1.71 0.01 0.92; H15 0.84 2.00 2.23; Al(s) 0.86 1.21 -0.04; Cu(s) 2.33 -0.91 -0.37"}}, "notes": ["In RPBE the reactant lies above the free molecule at this structure, so that method's rates here mean little.", "No barrier was sought between the gas and its adsorbed state."], "run_times": ["a search for a fragment's poses with the learned potential PET-MAD (87 atoms): 389 s on 16 vCPUs (AMD EPYC).", "a search for a step's saddles with the learned potential PET-MAD (87 atoms): 755 s on 16 vCPUs (AMD EPYC).", "rev-vdW-DF2 search for a saddle and its ends in our DFT code, with the learned potential PET-MAD choosing the steps, 2 runs (87 atoms): 431 to 776 s each on 16 vCPUs (AMD EPYC).", "rev-vdW-DF2 relaxation of a slab in our DFT code (72 atoms): 53 s on 16 vCPUs (Intel Xeon).", "rev-vdW-DF2 single point on a slab in our DFT code, with a search for lower electronic states, 3 runs (72 to 87 atoms): 18 to 365 s each on 16 vCPUs (AMD EPYC, Intel Xeon).", "r²SCAN+rVV10 single point on a slab in our DFT code, with a search for lower electronic states, 2 runs (72 to 87 atoms): 322 to 423 s each on 16 vCPUs (Intel Xeon).", "optB88-vdW single point on a slab in our DFT code, with a search for lower electronic states, 2 runs (72 to 87 atoms): 32 to 149 s each on 16 vCPUs (Intel Xeon).", "RPBE single point on a slab in our DFT code, with a search for lower electronic states, 2 runs (72 to 87 atoms): 27 to 39 s each on 16 vCPUs (AMD EPYC).", "searches for saddles and their ends with a learned potential, and not DFT (87 atoms): 14 s on one shared H100.", "rev-vdW-DF2 force constants of an adsorbate by finite differences in our DFT code, 3 runs (87 atoms): 388 to 519 s each on 16 vCPUs (AMD EPYC)."]}